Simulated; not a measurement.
{"formula": "WMo3Te2Se6", "space_group": "P3m1", "property": "spin–orbit splittings at the band edges", "method": {"name": "r²SCAN with spin–orbit coupling", "program": "dft", "known_error": "In our tests on 11 semiconductors with no atom heavier than tellurium, r²SCAN's split-off energies were typically 5% under the measured ones (in Carrier and Wei, arXiv:cond-mat/0403409), while its gaps are usually too narrow, and its spin splittings have had only one test against measurement (Sakano et al., arXiv:1205.3005)."}, "notes": ["The bands, and so the gap, were made self-consistent with spin–orbit coupling, with no atom moved.", "Coordinates of k are in the reciprocal axes of the conventional cell.", "The remaining notes are on the crystal's structure and ground state.", "Without spin–orbit coupling, a narrow gap in r²SCAN+rVV10 of a compound of Sb, Te, Hg or Tl can be too wide as well as too narrow."], "structure": {"cell": {"a": 3.358, "c": 26.798}, "sites": [["W", "1a", 0, 0, 0], ["Mo", "1a", 0, 0, 0.4854], ["Mo", "1b", "1/3", "2/3", 0.243], ["Mo", "1b", "1/3", "2/3", 0.7423], ["Te", "1a", 0, 0, 0.6726], ["Te", "1a", 0, 0, 0.8119], ["Se", "1a", 0, 0, 0.1818], ["Se", "1a", 0, 0, 0.3042], ["Se", "1b", "1/3", "2/3", 0.0614], ["Se", "1b", "1/3", "2/3", 0.4243], ["Se", "1b", "1/3", "2/3", 0.5467], ["Se", "1b", "1/3", "2/3", 0.9386]], "relaxed_in": "r²SCAN+rVV10", "starting_structure": "a calculated one from the Alexandria database"}, "values": {"r²SCAN_gap_without_the_coupling_eV": 0.62, "r²SCAN_gap_with_the_coupling_eV": 0.6, "valence_top_at": "near k = (0.49, 0.03, 0)", "conduction_bottom_at": "K", "valence_spin_splitting_meV": 80, "valence_spin_splitting_coefficient_α_eV_Å": 0.8, "conduction_spin_splitting_meV": 5}, "ground_state": {"method": "r²SCAN+rVV10", "program": "dft", "energy_above_hull_meV_per_atom": 25, "magnetic_order": "none"}, "notes_on_the_results": {"notes": ["Without the coupling, the conduction edge at K has three levels within 264 meV. With it, the second pair of levels there lies 20 meV higher than the first, and the third 241 meV higher. The closest fit to one threefold level has a split-off energy of 24 meV. That doesn't count as a value, since the fit misses one of the levels by 12 meV.", "Without the coupling, the valence edge isn't a threefold level that lies clear of the other bands, so it gets no split-off energy.", "Spins at the valence edge: the band's two branches lie 80 meV apart. The edge lies 0.052 Å⁻¹ from M, where time reversal makes them meet, and 11 meV higher than the band there. Near M they part by 2αk, with a linear coefficient α of 0.80 eV Å along [0 1 0] and next to nothing across it. The spins keep mostly to one axis, along [0 0 1]. Their component along it makes up 100% of their squared length, with each direction of k weighted by its splitting squared. Rashba's pattern makes up 50% of the spins' squared length, with the same weights.", "Spins at the conduction edge: the band's two branches lie 4.9 meV apart. The edge is a valley away from the k-points at which time reversal makes them meet, so it has no linear coefficient."]}, "run_times": {"this_property": ["r²SCAN single point, 2 runs (12 atoms): 11 s (49 k-points) and 27 s (225 k-points) on 4 vCPUs (AMD EPYC).", "r²SCAN single point with band energies (12 atoms, 144 k-points, bands at 66 k-points): 16 s on 16 vCPUs (AMD EPYC).", "r²SCAN single point with band energies (12 atoms, 144 k-points, bands at 19 k-points): 29 s on 4 vCPUs (AMD EPYC).", "r²SCAN+SOC single point with band energies (12 atoms, 64 k-points, with a search for the band edges over many further k-points): 43 s on 16 vCPUs (AMD EPYC).", "Together these used 20 vCPU-minutes."]}}